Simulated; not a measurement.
{"formula": "YSb2", "space_group": "C2/m", "property": "plasma frequency and Fermi velocity", "method": {"name": "r²SCAN+rVV10", "program": "The DFT code and BoltzTraP2 26.3.1", "known_error": "In our tests on 28 metals, its plasma frequencies missed the measured ones by 13% in the median and were mostly too high, most of all in the magnets Fe and FeSn, at 1.7 and 2.6 times the measured."}, "notes": ["The sums over the Fermi surface are at 300 K, without spin–orbit coupling. The plasma frequency is Drude's, unscreened. All electrons are taken to have one mean free path λ, which isn't calculated. Correlations that make electrons heavier are left out."], "caution": "Some of these results are doubtful; see the notes after them.", "values": {"plasma_frequency_eV": 4.24, "rms_fermi_velocity_1e5_m_per_s": 8.29, "resistivity_times_mean_free_path_1e-16_ohm_m2": 26.5, "lowest_plasma_frequency_eV": 1.64, "highest_plasma_frequency_eV": 5.51, "resistivity_times_mean_free_path_along_best_axis_1e-16_ohm_m2": 16.7, "resistivity_times_mean_free_path_along_worst_axis_1e-16_ohm_m2": 100}, "structure": {"cell": {"a": 6.007, "b": 6.147, "c": 9.076, "beta": 99.45}, "sites": [["Y", "4i", 0.2008, 0, 0.722], ["Sb", "4g", 0, 0.2477, 0], ["Sb", "4i", 0.3287, 0, 0.3732]], "relaxed_in": "r²SCAN+rVV10", "starting_structure": "a calculated one from the Alexandria database"}, "ground_state": {"method": "r²SCAN+rVV10", "program": "dft", "energy_above_hull_meV_per_atom": 48, "magnetic_order": "none"}, "notes_on_the_results": {"notes": ["The plasma frequency is 5.51 eV along b, 4.57 at 6° from a and 1.64 at 6° from the normal to the ab plane, with a root mean square of 4.24. On their own k-mesh, these sums have 0.28 states per eV and atom at the Fermi level.", "The resistivity times λ is 16.7 × 10⁻¹⁶ Ω m² along b, 23.1 at 7° from a and 100 at 7° from the normal to the ab plane, with a harmonic mean of 26.5.", "A check of the slopes at some points suggests that the interpolation makes the plasma frequency about 3% too low."]}, "run_times": {"this_property": ["r²SCAN+rVV10 single point with band energies, 18 runs (6 atoms, 294 k-points): from 5 s (bands at 138 k-points) to 76 s (bands at 2,795 k-points) on 16 vCPUs, summing to 9.9 min.", "BoltzTraP2, band interpolation and Boltzmann transport, 4 runs (6 atoms, 4 bands): from 5 s (355 irreducible k-points) to 29 s (2,566 irreducible k-points) on 4 vCPUs (AMD EPYC), summing to 51 s.", "BoltzTraP2, band interpolation and Boltzmann transport, 2 runs (6 atoms, 4 bands): 2.2 min (7,590 irreducible k-points) and 14 min (16,773 irreducible k-points) on 32 vCPUs (AMD EPYC).", "Together these used 11 vCPU-hours."]}}